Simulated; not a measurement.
{"formula": "Cs9ScO4", "space_group": "I4/mcm", "property": "Bader charges", "method": {"name": "r²SCAN+rVV10, with Bader's analysis of the density", "program": "our DFT code", "known_error": "In our tests on over 100 crystals, our DFT code's and VASP's mean charges of an element differed by 0.01 e in the median, and by about 0.3 e at most, in perchlorates, where our DFT code's match a calculation with all the electrons."}, "notes": ["Sites are numbered by element in the order of the structure's list, and are given only where an element's atoms differ by 0.05 e or more.", "A Bader charge is not an oxidation state: in a salt it's usually smaller, and in an alloy it also counts how the atoms share the space.", "Our own script averages the atoms' charges, and gives any maximum of the density on a bond between two like atoms of a non-metal or metalloid to those atoms.", "Electrons between the atoms, as in an electride, count as an atom's unless the density has a maximum there."], "caution": "The crystal's structure or ground state is in some doubt; see the notes after the results.", "structure": {"cell": {"a": 15.642, "c": 12.702}, "sites": [["Cs", "4c", 0, 0, 0], ["Cs", "8h", 0.0799, 0.5799, 0], ["Cs", "8h", 0.3351, 0.8351, 0], ["Cs", "16j", 0.2723, 0, 0.25], ["Sc", "4b", 0, 0.5, 0.25], ["O", "16l", 0.0722, 0.5722, 0.3432]], "relaxed_in": "r²SCAN+rVV10", "starting_structure": "a calculated one from the Open Quantum Materials Database"}, "values": {"mean_charges_e": {"Cs": 0.43, "Sc": 1.9, "O": -1.44}, "charges_of_unlike_sites_e": {"Cs1": -0.74, "Cs2": 0.67, "Cs3": 0.52, "Cs4": 0.56}, "mean_basin_volumes_Å3": {"Cs": 76.4, "Sc": 9.9, "O": 19.8}}, "ground_state": {"method": "r²SCAN+rVV10", "program": "our DFT code", "energy_above_hull_meV_per_atom": 0, "magnetic_order": "ferromagnetic", "kind_of_order_is_decided_in_this_method": false}, "notes_on_the_results": {"notes": ["The remaining notes are on the crystal's structure and ground state.", "The magnetic order is undecided, since no order with opposed spins was tried. DFT often gives a metal weak moments that the real one lacks, so this one's may not be real."]}, "run_times": {"this_property": ["Our DFT code, r²SCAN+rVV10 single point with Bader charges (28 atoms, 4×4×4 k-mesh, spin-polarised): 2.8 min on 16 vCPUs (AMD EPYC)."]}}